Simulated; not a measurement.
{"formula": "NiPt3O6", "space_group": "Cmmm", "property": "effective masses", "method": {"name": "r²SCAN+U without spin–orbit coupling or phonons, as the bare bands' conductivity masses, averaged over each edge's carriers at 300 K", "program": "The DFT code and BoltzTraP2 26.3.1", "known_error": "We have no test on magnets, whose masses depend strongly on the functional and the U."}, "notes": ["A carrier's mass is the harmonic mean over directions.", "The distance to the next band is the least at one k-point, among the states within 0.1 eV of the edge.", "Spin–orbit coupling on its heavy atoms can change the masses markedly.", "The moments are held in their order, which a real crystal may have lost at 300 K. Another order, even of nearly the same energy, can halve or double a heavy mass.", "Values are capped at 50 mₑ. A heavier mass is only rough, and the interpolation's noise can make it far too light.", "These masses can depend strongly on the U, and with the same U two codes differed by a quarter in one of our tests. Real carriers in such a crystal may hop as small polarons, which are left out.", "The remaining notes are on the crystal's structure and ground state.", "In our tests on oxides of divalent Mn or Ni, the gap in r²SCAN with a U was mostly too narrow, by up to 1.8 eV.", "r²SCAN+U can choose the wrong magnetic order, or give one to a crystal that really has none."], "caution": "Some of these results are doubtful; see the notes after them.", "structure": {"cell": {"a": 7.145, "b": 9.889, "c": 3.159}, "sites": [["Ni", "2a", 0, 0, 0], ["Pt", "2b", 0.5, 0, 0], ["Pt", "4f", 0.25, 0.25, 0.5], ["O", "4j", 0, 0.147, 0.5], ["O", "8p", 0.2104, 0.3727, 0]], "relaxed_in": "r²SCAN+U (U = 2.4 eV on Ni)", "starting_structure": "a calculated one from the Materials Project"}, "values": {"electron_mass_mₑ": 1.1, "electron_masses_by_direction_mₑ": {"along c": 0.81, "along b": 1.0, "along a": 1.9}, "electron_density_of_states_mass_mₑ": 2.2, "effective_density_of_conduction_states_at_300_K_per_cm3": 8.1e+19, "distance_to_the_next_conduction_band_of_its_spin_eV": 0.12, "hole_mass_mₑ": 0.8, "hole_masses_by_direction_mₑ": {"along c": 0.27, "along b": 32, "along a": "over 50"}, "hole_density_of_states_mass_mₑ": 6.6, "effective_density_of_valence_states_at_300_K_per_cm3": 4.2e+20, "distance_to_the_next_valence_band_of_its_spin_eV": 1.11}, "ground_state": {"method": "r²SCAN+U", "program": "dft", "energy_above_hull_meV_per_atom": 0, "magnetic_order": "antiferromagnetic"}, "notes_on_the_results": {"notes": ["Holes: 0.27 mₑ along c, 31.8 along b and 280 along a, with a harmonic mean of 0.80. Their density-of-states mass, with all bands and valleys, is 6.59 mₑ. At the edge's own wavevector, the next band of its spin lies 1.25 eV lower. Among the states within 0.1 eV of the edge, that vertical distance falls to about 1.11 eV.", "The gap of these bands, 0.48 eV, is well under HSE06's, 1.11, but HSE06 can overstate the gaps of such compounds, so either may be the nearer.", "The real crystal may be a metal, without these band edges.", "The magnetic cell is twice as large as the crystal's primitive cell. That folds the bands, so the next band can be the same one, brought from another wavevector."]}, "run_times": {"this_property": ["r²SCAN+U single point with band energies, 6 runs (20 atoms, 180 k-points, spin-polarised): from 18 s (bands at 54 k-points) to 2.4 min (bands at 278 k-points) on 16 vCPUs, summing to 5.9 min.", "BoltzTraP2, band interpolation and Boltzmann transport (20 atoms, 8 bands, 803 irreducible k-points): 29 s on 4 vCPUs (AMD EPYC).", "Together these used 96 vCPU-minutes."]}}